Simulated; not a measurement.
{"formula": "LaPdSn5", "space_group": "P4/mmm", "property": "Mössbauer parameters", "of": {"nucleus": "119Sn"}, "method": {"name": "r²SCAN", "program": "dft", "known_error": "In our tests its isomer shifts missed 27 measured ones by 0.12 mm/s on average, and its splittings were typically a quarter off, and too large for tin(II)."}, "notes": ["The parameters are for atoms at rest. Velocities are for the γ ray of 23.87 keV. The splitting has the sign of eQVzz, for the excited level's tabulated quadrupole moment Q of −132 mb (Stone, IAEA, INDC(NDS)-0833, 2021). A site's number counts its element's sites in the structure's order.", "The isomer shift is against CaSnO₃ or SnO₂, from the density at the nucleus by a straight line that is fitted to the measured shifts of 27 sites. How well it ranks similar crystals hasn't been tested.", "Spin–orbit coupling is left out, which can move the gradients at and beside Sn. In our tests it moved some heavy elements' by next to nothing, and Bi's in Bi₂Se₃ by over half.", "The remaining notes are on the crystal's structure and ground state.", "r²SCAN puts grey tin, the reference for Sn, about 0.1 eV per atom too far below white tin, the metal (against the real difference in Mehl et al., arXiv:2010.07168). So a metal's formation energy can be about 0.1 eV too high for each Sn atom, as our fit to measured intermetallics also finds, with a wide scatter. That changes its energy above the hull only where elemental Sn is a competing phase."], "values": {"sites": {"Sn1": {"isomer_shift_mm_per_s": 2.66, "quadrupole_splitting_mm_per_s": -1.9, "Vzz_1e21_V_per_m2": 22.9, "asymmetry": 0, "Vzz_axis": "along c"}, "Sn2": {"isomer_shift_mm_per_s": 2.4, "quadrupole_splitting_mm_per_s": -1.02, "Vzz_1e21_V_per_m2": 12.3, "asymmetry": 0.02, "Vzz_axis": "at right angles to c"}}, "mean_isomer_shift_mm_per_s": 2.45}, "structure": {"cell": {"a": 4.777, "c": 7.888}, "sites": [["La", "1a", 0, 0, 0], ["Pd", "1b", 0, 0, 0.5], ["Sn", "1c", 0.5, 0.5, 0], ["Sn", "4i", 0, 0.5, 0.3057]], "relaxed_in": "r²SCAN", "starting_structure": "a calculated one from the Alexandria database"}, "ground_state": {"method": "r²SCAN", "program": "dft", "energy_above_hull_meV_per_atom": 115, "magnetic_order": "none"}, "notes_on_the_results": {"notes": ["By Löwdin's projections, Sn1's valence shell holds 1.56 s and 2.46 p electrons, of which the p orbital along the axis of Vzz holds 0.66 electrons, and the two across it 0.90 each on average; Sn2's valence shell holds 1.52 s and 2.51 p electrons, of which the p orbital along the axis of Vzz holds 0.76 electrons, and the two across it 0.88 each on average. These counts move charge from anions to cations, so they compare only between sites with like neighbours, and to about 0.03 electron. In our tests such counts followed large changes of a gradient, but not always those of about 10%. In a few test crystals an s electron was worth about +3.6 mm/s of shift, and a p electron −0.4."]}, "run_times": {"this_property": ["r²SCAN single point with electric field gradients (7 atoms, 2,268 k-points): 12 s on 16 vCPUs (AMD EPYC).", "r²SCAN single point with electric field gradients (7 atoms, 1,024 k-points): 26 s on 4 vCPUs (AMD EPYC).", "r²SCAN single point (7 atoms, 512 k-points): 23 s on 4 vCPUs (AMD EPYC).", "Together these used 6.5 vCPU-minutes."]}}